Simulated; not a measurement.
{"formula": "Li4(OH)3Br", "space_group": "P2_1/m", "property": "thermal expansion", "method": {"name": "the quasi-harmonic approximation to first order (Grüneisen's relation), by finite displacements in r²SCAN", "program": "The DFT code for the forces and stresses, with our own scripts for the phonons and their sums", "known_error": "In our test of r²SCAN on 31 insulators without moments, mostly simple and all bonded in three dimensions, the mean coefficient near 300 K was typically 9% from the measured one, and nine in ten were within 20%, while the seven whose axes were compared, all uniaxial, were typically 1 × 10⁻⁶/K off along an axis and 4 at worst, which a crystal that expands more may exceed."}, "notes": ["The phonons are frozen waves at 4 special wavevectors, in supercells of up to 44 atoms, with the crystal pulled and pushed by up to 0.8%.", "The modes and the stiffness are kept as at 0 K, so above 300 K a real crystal's coefficient usually rises further than these do.", "The listed modes are at the volume of 0 K, and their Grüneisen parameters are for pressure from all sides. A single mode's is less sure than a group's, above all at a low frequency.", "Left out are defects, melting and other changes of phase, and any anharmonicity beyond the modes' shift with strain.", "A mean coefficient is over the directions, and at one temperature unless a range is named. The bulk moduli are Reuss's bound. Those at 0 and 300 K are the static lattice's at those temperatures' volumes, so they have only the softening that comes from swelling. The modes are grouped by frequency, and their Grüneisen parameters are weighted by heat capacity. Those, the thermal pressures and any compliances are at the volume of 0 K with zero-point motion, and the mean coefficient is the thermal pressure over three times the modulus there.", "Wavevectors q are in the reciprocal axes of the conventional cell.", "The remaining notes are on the crystal's structure and ground state.", "The gap in r²SCAN is typically 20 to 30% too narrow, by our tests."], "caution": "Some of these results are doubtful; see the notes after them.", "values": {"mean_linear_expansion_at_300_K_1e-6_per_K": 28, "expansion_by_axis_at_300_K_1e-6_per_K": {"a": 27, "b": 28, "c": 30}, "principal_expansions_at_300_K_1e-6_per_K": [13.6, 28, 43], "mean_linear_expansion_by_temperature_1e-6_per_K": {"100 K": null, "200 K": 24, "300 K": 28, "400 K": 30, "500 K": 31, "700 K": null, "1000 K": null, "1300 K": null}, "mean_linear_expansion_from_300_to_1000_K_1e-6_per_K": null, "fully_quasi_harmonic_expansion_at_300_K_1e-6_per_K": null, "mean_gruneisen_parameter_at_300_K": 0.71, "mean_frequency_by_third_of_the_modes_cm-1": {"lowest": 163, "middle": 421, "highest": 1515}, "gruneisen_parameter_by_third_of_the_modes": {"lowest": 1.0, "middle": 0.6, "highest": 0.2}, "part_of_mean_expansion_by_third_of_the_modes_1e-6_per_K": {"lowest": 17.9, "middle": 8.8, "highest": 1.3}, "thermal_pressure_at_300_K_MPa_per_K": 1.6, "zero_point_swelling_percent_of_volume": 1.88, "volume_at_300_K_Å3_per_atom": 12.37, "density_at_300_K_g_per_cm3": 1.94, "static_bulk_modulus_GPa": 21, "bulk_modulus_at_0_K_GPa": 19, "bulk_modulus_at_300_K_GPa": 17, "heat_capacity_at_constant_pressure_at_300_K_J_per_K_mol_atoms": 16.8, "specific_heat_at_300_K_J_per_g_K": 1.17, "calculated_wavevectors": [{"at": "q = (0, 1/2, 0)", "percent_of_zone": 25.0, "modes_as_cm-1_and_gruneisen_parameter": [[47, 0.3], [47, 0.3], [52, 1.9], [52, 1.9], [77, 1.7], [77, 1.7], [89, 1.2], [89, 1.2], [108, 0.9], [108, 0.9], [160, 1.4], [160, 1.4], [201, 0.34], [201, 0.34], [208, 0.55], [208, 0.55], [257, 0.59], [257, 0.59], [282, 0.59], [282, 0.59], [296, 0.92], [296, 0.92], [329, 0.61], [329, 0.61], [353, 0.68], [353, 0.68], [364, 0.58], [364, 0.58], [378, 0.48], [378, 0.48], [398, 0.55], [398, 0.55], [413, 0.81], [413, 0.81], [427, 0.6], [427, 0.6], [455, 0.66], [455, 0.66], [461, 0.93], [461, 0.93], [505, 0.47], [505, 0.47], [532, 0.35], [532, 0.35], [565, 0.56], [565, 0.56], [575, 0.53], [575, 0.53], [622, 0.05], [622, 0.05], [668, 0.01], [668, 0.01], [700, 0.06], [700, 0.06], [720, -0.04], [720, -0.04], [726, 0.09], [726, 0.09], [795, 0.33], [795, 0.33], [3749, -0.09], [3749, -0.09], [3775, 0.01], [3775, 0.01], [3778, 0.01], [3778, 0.01]]}, {"at": "q = (0, 1/2, 1/2)", "percent_of_zone": 25.0, "modes_as_cm-1_and_gruneisen_parameter": [[55, 2.9], [55, 2.9], [67, 1.1], [67, 1.1], [73, 0.6], [73, 0.6], [95, 1.1], [95, 1.1], [105, 1.4], [105, 1.4], [151, 1.2], [151, 1.2], [203, 0.36], [203, 0.36], [211, 0.6], [211, 0.6], [255, 0.57], [255, 0.57], [282, 0.57], [282, 0.57], [297, 1.02], [297, 1.02], [327, 0.62], [327, 0.62], [348, 0.77], [348, 0.77], [362, 0.52], [362, 0.52], [376, 0.53], [376, 0.53], [395, 0.6], [395, 0.6], [417, 0.92], [417, 0.92], [439, 0.51], [439, 0.51], [452, 0.6], [452, 0.6], [471, 0.73], [471, 0.73], [505, 0.53], [505, 0.53], [532, 0.39], [532, 0.39], [552, 0.59], [552, 0.59], [577, 0.51], [577, 0.51], [637, 0.09], [637, 0.09], [666, -0.02], [666, -0.02], [683, -0.03], [683, -0.03], [719, -0.01], [719, -0.01], [725, 0.12], [725, 0.12], [796, 0.34], [796, 0.34], [3751, -0.09], [3751, -0.09], [3776, 0.01], [3776, 0.01], [3779, 0.01], [3779, 0.01]]}, {"at": "q = (1/2, 1/2, 0)", "percent_of_zone": 25.0, "modes_as_cm-1_and_gruneisen_parameter": [[57, 2.0], [57, 2.0], [63, 1.1], [63, 1.1], [72, 1.3], [72, 1.3], [123, 1.0], [123, 1.0], [131, 0.5], [131, 0.5], [157, 0.5], [157, 0.5], [166, 1.3], [166, 1.3], [196, 0.59], [196, 0.59], [260, 0.51], [260, 0.51], [276, 0.74], [276, 0.74], [298, 1.09], [298, 1.09], [323, 0.68], [323, 0.68], [336, 0.66], [336, 0.66], [363, 0.51], [363, 0.51], [382, 0.51], [382, 0.51], [398, 0.79], [398, 0.79], [415, 0.65], [415, 0.65], [428, 0.56], [428, 0.56], [444, 0.67], [444, 0.67], [485, 0.64], [485, 0.64], [509, 0.64], [509, 0.64], [549, 0.39], [549, 0.39], [573, 0.43], [573, 0.43], [593, 0.38], [593, 0.38], [618, 0.28], [618, 0.28], [669, -0.06], [669, -0.06], [688, -0.01], [688, -0.01], [706, -0.02], [706, -0.02], [726, 0.16], [726, 0.16], [800, 0.31], [800, 0.31], [3750, -0.09], [3750, -0.09], [3774, 0.01], [3774, 0.01], [3780, 0.01], [3780, 0.01]]}, {"at": "q = (1/2, 1/2, 1/2)", "percent_of_zone": 25.0, "modes_as_cm-1_and_gruneisen_parameter": [[53, 0.8], [53, 0.8], [69, 1.5], [69, 1.5], [90, 1.1], [90, 1.1], [114, 0.9], [114, 0.9], [127, 0.6], [127, 0.6], [157, 0.4], [157, 0.4], [166, 1.3], [166, 1.3], [195, 0.59], [195, 0.59], [258, 0.46], [258, 0.46], [274, 0.84], [274, 0.84], [299, 0.93], [299, 0.93], [323, 0.67], [323, 0.67], [336, 0.69], [336, 0.69], [364, 0.47], [364, 0.47], [385, 0.54], [385, 0.54], [398, 0.77], [398, 0.77], [413, 0.73], [413, 0.73], [434, 0.55], [434, 0.55], [449, 0.66], [449, 0.66], [481, 0.61], [481, 0.61], [511, 0.67], [511, 0.67], [547, 0.43], [547, 0.43], [570, 0.45], [570, 0.45], [588, 0.36], [588, 0.36], [626, 0.29], [626, 0.29], [663, -0.05], [663, -0.05], [683, -0.08], [683, -0.08], [709, 0.0], [709, 0.0], [725, 0.13], [725, 0.13], [804, 0.32], [804, 0.32], [3751, -0.09], [3751, -0.09], [3774, 0.01], [3774, 0.01], [3780, 0.01], [3780, 0.01]]}]}, "measured": ["Measured on Li4(OH)3Br (phase not stated): density 1.85 g/cm³ (solid close to the peritectic temperature of 289 C).", "Measured on Li4(OH)3Br (phase not stated): density 1.85 g/cm³ (solid close to peritectic temperature (289 C)).", "Measured: volume 12.19 Å³/atom (diffraction)."], "structure": {"cell": {"a": 5.385, "b": 7.536, "c": 6.489, "beta": 93.14}, "sites": [["Li", "2e", 0.0732, 0.25, 0.4226], ["Li", "2e", 0.4007, 0.25, 0.19], ["Li", "4f", 0.3503, 0.5216, 0.6339], ["O", "2e", 0.7543, 0.25, 0.2669], ["O", "4f", 0.2896, 0.0552, 0.3539], ["H", "2e", 0.8351, 0.25, 0.1378], ["H", "4f", 0.1948, 0.5301, 0.272], ["Br", "2e", 0.1704, 0.25, 0.8339]], "relaxed_in": "r²SCAN", "starting_structure": "a measured one from the Crystallography Open Database"}, "ground_state": {"method": "r²SCAN", "program": "dft", "energy_above_hull_meV_per_atom": 0, "magnetic_order": "none"}, "notes_on_the_results": {"notes": ["As a check, a set that samples the zone more coarsely (one special wavevector, in a supercell of 44 atoms) gives a mean coefficient of 25.9 × 10⁻⁶/K and a mean Grüneisen parameter of 0.66, both at 300 K. In one direction the two sets' coefficients differ by up to 9.1 × 10⁻⁶/K. Both sets were chosen by the learned potentials PET-OMAD and PET-OMat, which give 17.8 and 33.9 × 10⁻⁶/K for the mean coefficient at 300 K, on structures that the potentials relaxed and DFT didn't.", "By 700 K its length in one direction has changed by over 1.7%, beyond which this first-order theory isn't trusted. At face value, and if the crystal stays solid, its mean coefficients in 10⁻⁶/K are 32.4 at 700 K, 33.0 at 1000 K, 33.2 at 1300 K and an average of 31.7 from 300 to 1000 K, none of which is counted as a result.", "At 100 K these wavevectors give a mean coefficient of 14.6 × 10⁻⁶/K, which may be far off and isn't counted as a result, since they stand poorly for the lowest modes.", "The full quasi-harmonic approximation, which lets the crystal soften as it swells, gives 32.8 × 10⁻⁶/K, which differs by over 15%, and so isn't counted as a result. In our test on alkali halides it was 30 to 60% above measurement in PBEsol, and 10 to 25% in r²SCAN, while the first-order value was within 10% in both. Here the full approximation takes each frequency as a straight line in the strain. In our test on seven cubic crystals, a fifth to a third of its rise over the first-order value came from that simplification.", "In the coarser set of wavevectors, the Grüneisen parameters of the groups of modes differ by up to 0.11, and their mean frequencies by up to 1%.", "Modes with a negative Grüneisen parameter cancel under 1% of what the rest adds to the mean coefficient. In the coarser set that share is 0%.", "In so low a symmetry the expansion's principal directions needn't be the cell's axes. That of the lowest coefficient lies at 44° to a, 90° to b and 49° to c, and that of the highest at 46° to a, 90° to b and 41° to c. At the rate that holds at 300 K, β changes by +1.65° for each 1000 K.", "In DFT the crystal has no imaginary mode at the wavevectors that were calculated for these numbers, near the volume that zero-point motion gives it. It is stable throughout the zone in the learned potentials PET-OMAD and PET-OMat, on structures that the potentials relaxed and DFT didn't.", "A separate calculation of its harmonic spectrum, by frozen waves, found no imaginary mode at its own wavevectors."]}, "run_times": {"this_property": ["The learned potential PET-OMAD, relaxation, and quasi-harmonic phonons in supercells (22-atom unit cell): 2.5 min on 16 vCPUs (AMD EPYC).", "The learned potential PET-MAD, relaxation, and quasi-harmonic phonons in supercells (22-atom unit cell): 4.3 min on 16 vCPUs (AMD EPYC).", "The learned potential PET-OMat, relaxation, and quasi-harmonic phonons in supercells (22-atom unit cell): 2.9 min on 16 vCPUs (AMD EPYC).", "r²SCAN single point, 70 runs (22 atoms, 80 k-points): 15 to 24 s each on 4 vCPUs (Intel Xeon), summing to 21 min.", "r²SCAN single point, 544 runs (44 atoms): from 6 s (18 k-points) to 28 s (3×3×3 k-mesh) on 16 vCPUs, summing to 2.0 h.", "Together these used 36 vCPU-hours."]}}